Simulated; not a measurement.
{"formula": "BaZn(SO4)2", "space_group": "P-3", "property": "lattice thermal conductivity", "of": {"temperature_K": 600}, "method": {"name": "the phonons' Boltzmann equation with three-phonon, four-phonon and isotope scattering, and wave-like tunnelling between branches, on forces from r²SCAN", "program": "The DFT code, phono3py 4.13 and FourPhonon 1.3, with our own scripts for the force constants", "known_error": "In our tests near 300 K, some in PBEsol, crystals that were too anharmonic for this method or had imaginary modes came out at 0.3 to 4 times the measured value."}, "notes": ["The crystal is taken as perfectly ordered, and any mixing of its elements on one kind of site, as in a solid solution, would usually lower the conductivity, and greatly if their masses differ widely.", "An element's sites are numbered in the order in which the structure lists them.", "Wavevectors q are in the reciprocal axes of the conventional cell.", "The remaining notes are on the crystal's structure and ground state.", "The gap in r²SCAN is typically 20 to 30% too narrow, by our tests."], "caution": "Some of these results are doubtful; see the notes after them.", "structure": {"cell": {"a": 4.948, "c": 7.542}, "sites": [["Ba", "1a", 0, 0, 0], ["Zn", "1b", 0, 0, 0.5], ["S", "2d", "1/3", "2/3", 0.2684], ["O", "2d", "1/3", "2/3", 0.0711], ["O", "6g", 0.0791, 0.3592, 0.3278]], "relaxed_in": "r²SCAN", "starting_structure": "a calculated one from the Alexandria database"}, "values": {"conductivity_W_per_m_K": null}, "ground_state": {"method": "r²SCAN", "program": "dft", "energy_above_hull_meV_per_atom": 9, "magnetic_order": "none"}, "notes_on_the_results": {"notes": ["The conductivity isn't settled, since at 600 K the calculated widths of its phonons are on average 8.5% of their frequencies, and we trust this perturbation theory only up to 8%. Without four-phonon scattering, whose calculated rates are unsure once they are so high, the mean width would be 4.8%. The fitted force constants give no imaginary phonon.", "The solution itself came to 1.09 W/(m K), as a mean over directions. That and the figures below may be far off, and count as no values. In our tests, crystals that were too anharmonic mostly came out at 0.4 to 0.9 times their measured conductivities, but CuI at 4 times. The force constants were fitted to the forces in 118 randomly displaced supercells, with Born charges found by perturbation theory with r²SCAN.", "By direction, the solution came to 1.19 W/(m K) in the plane of a and b, and 0.91 along c.", "The heat capacity is 2.68 MJ/(m³ K). In displacements as large as classical thermal motion's, the cubic forces are 19% of the harmonic ones. The strongest bonds set that figure, which says little of a loosely held atom. Over all the modes, most of which carry little heat, the phonons' widths are on average 8.5% of their frequencies, and would be 4.8% without four-phonon scattering. Four-phonon collisions make 23% of the scattering of those that carry the heat.", "Half of the heat is carried by phonons below 55 cm⁻¹, and nine tenths below 185, in a spectrum that reaches 1217 and whose widest gap runs from 638 to 996. Half is carried by free paths of over 4.5 nm, in modes that hold 0.84% of the heat capacity. Half is carried by phonons that are faster than 2.4 km/s, and half by those that live longer than 1.7 ps. These medians follow whichever modes still carry the heat, so more scattering can raise them.", "By frequency, in steps of 50 cm⁻¹ from zero, the shares of the heat are 46, 30, 10, 5, 4 and 1%, with 4% above 300. By branch, counted from the lowest at each wavevector, the first 6 carry 23, 24, 25, 4, 5 and 2%, and the other 30 together 18%.", "These are the 8 modes with the largest shares of the heat on this mesh of 847 wavevectors, each with its number of equivalent wavevectors, its frequency, speed and lifetime, and their joint share: branch 3 at q = (1/11, 0, 0), ×6, 33 cm⁻¹, 4.6 km/s, 7.2 ps, 8.0%; branch 2 at q = (1/11, 0, 0), ×6, 21 cm⁻¹, 2.9 km/s, 13 ps, 5.5%; branch 1 at q = (1/11, 0, 0), ×6, 20 cm⁻¹, 2.7 km/s, 8.8 ps, 3.5%; branch 3 at q = (0, 0, 1/7), ×2, 29 cm⁻¹, 4.6 km/s, 7.7 ps, 2.7%; branch 1 at q = (0, 1/11, 1/7), ×6, 25 cm⁻¹, 2.5 km/s, 8.9 ps, 2.4%; branch 2 at q = (1/11, 0, 1/7), ×6, 28 cm⁻¹, 2.8 km/s, 6.0 ps, 2.1%; branch 1 at q = (1/11, 0, 1/7), ×6, 25 cm⁻¹, 2.5 km/s, 7.8 ps, 2.1%; branch 3 at q = (0, 1/11, 1/7), ×6, 45 cm⁻¹, 4.4 km/s, 2.4 ps, 2.0%. The modes nearest Γ also stand for the longer waves that the mesh misses, so their shares, and those of the lowest frequencies, depend on the mesh. The four-phonon rates are sampled at random, so the lifetime and share of a mode that is scattered mostly that way can be far off.", "It would be 25% higher without four-phonon scattering, the same with one isotope of each element, and the same by relaxation times. Tunnelling between modes gives 41% of it, or 0.45 W/(m K), which is left out of the shares of the heat above. Our own correction for the longest sound waves, which phono3py's mesh samples poorly, gives 8% of the conductivity. In grains of 100 nm, whose walls scatter every phonon, it is 1.03 W/(m K), or 94% as much. That includes 0.45 W/(m K) of tunnelling, which was calculated again with the walls' scattering added to the modes' widths. Of the heat in those grains, tunnelling aside, half is carried below 61 cm⁻¹ and nine tenths below 200, and the lowest three branches carry 68%. With tunnelling, the conductivity within such a grain is 1.11 W/(m K) along a, 1.11 along b and 0.86 along c. Tunnelling isn't calculated again for the mean values without four-phonon scattering and with one isotope of each element, but is held at 0.45 W/(m K).", "By the fitted force constants, the lowest optical mode at Γ is 89 cm⁻¹, moving the atoms mostly perpendicular to c, with 53% of its kinetic energy on Ba, 24% on Zn and 19% on O (18% on O2); and the lowest mode of the waves that double the cell, at A, is 51 cm⁻¹, moving the atoms mostly perpendicular to c, with 70% of its kinetic energy on Ba and 22% on O (14% on O2). A mode can be low because its atoms are heavy, so these shares needn't show which atom is held most loosely.", "At 600 K its phonons are strongly damped. Heat then also shifts their frequencies, which is left out, and can change the value by a third or more.", "A separate calculation of its harmonic spectrum, by frozen waves, found no imaginary mode at its own wavevectors."]}, "run_times": {"this_property": ["Drawing of randomly displaced supercells: 2 s on 4 vCPUs (AMD EPYC).", "r²SCAN single point, 74 runs: from 10 s (36 atoms, 6 k-points) to 21 s (48 atoms, 2×2×2 k-mesh) on 4 vCPUs (AMD EPYC), summing to 19 min.", "r²SCAN single point, 48 runs (60 atoms): from 6 s (6 k-points) to 11 s (2×2×2 k-mesh) on 16 vCPUs (AMD EPYC), summing to 6.8 min.", "r²SCAN DFPT permittivity and Born charges with their ground state (12 atoms, 75 k-points, further k-points of its own for the field's response): 10 s on 16 vCPUs (AMD EPYC).", "phono3py and FourPhonon, phonon Boltzmann transport with three-phonon scattering and randomly sampled four-phonon processes, after a fit of force constants to given forces (12 atoms, 847 three-phonon q-points): 6.7 min on 16 vCPUs (AMD EPYC).", "Together these used 4.9 vCPU-hours."]}}